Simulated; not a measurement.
{"material": "amorphous Al₅₆Hf₄₄ oxynitride with 30% N", "family": "amorphous high-κ oxides", "design": {"base": "Al", "second": "Hf", "second_percent": 44, "third": null, "third_percent": 0, "fourth": null, "fourth_percent": 0, "nitrogen": 30}, "nominal_atomic_percent": {"Al": 22.44, "Hf": 17.63, "N": 17.98, "O": 41.95}, "method": "One cell of this glass, which learned potentials quenched from the melt and DFT then relaxed. One cell's values scatter about the glass's. Springs kept the hot anions from pairing. So fast a quench leaves more disorder than a real glass has, and the composition may really crystallise or unmix. VASP then calculated the cells in r²SCAN+rVV10 at one k-point, without spin. A cell counts as relaxed if no force is over 0.15 eV/Å. A learned potential proposes how the ions follow a strain or a field, and directions in which it slides are pinned. That can leave one cell's modulus a fifth too high. The moduli are Voigt's averages, an upper bound. Neighbours are counted within 1.32 times the cation's usual distance to its three nearest anions, and their means are over the cations. The mean bond length averages each kind of bond's median. The formation energy is from the elements' crystals and molecules, whose runs had their own cutoff and k-meshes, with no correction. The electrons' responses are plain r²SCAN's. The spectrum is of independent electrons on a finer mesh, with the empty bands raised by HSE06's shift. Tauc's line is fitted where α is 30,000 to 200,000 per cm, and no gap is given where it ends well below the cells' lowest transitions. The index is at 633 nm, from ε∞ in a finite field, with that spectrum's dispersion.", "check_against_measurements": {"summary": "Against measurements on dense films and bulk glasses of oxides and oxynitrides, this method's mean error, and its root-mean-square error in a change, were: density 1% low and 5% (45 cases); Young's modulus 18% low and 21% (29 cases); index 1% high and 3% (34 cases); dielectric constant κ 3% low and 37% (76 cases); Tauc gap 13% low and 23% (31 cases, and 1 with no value). Over amorphous materials of all sorts, they were 1% high and 2% for 50 bond lengths, and 1% high and 13% for 53 coordination numbers. No formation energy or thermal conductivity was compared.", "properties": {"density": {"bar": "met", "least_change_taken_as_resolved": "12%"}, "Young's modulus": {"bar": "missed, with an error in a change of 21% (23% among films), against a bar of 11% and 64% for predicting no change", "least_change_taken_as_resolved": "26%"}, "refractive index": {"bar": "missed, with an error in a change of 4.1% among films, against a bar of 3.5% and 19% for predicting no change", "least_change_taken_as_resolved": "7%"}, "dielectric constant κ": {"bar": "missed, with an error in a change of 37% (45% among films), against a bar of 15% and 90% for predicting no change", "least_change_taken_as_resolved": "57%"}, "Tauc gap": {"bar": "missed, with an error in a change of 23%, against a bar of 9% and 39% for predicting no change", "least_change_taken_as_resolved": "26%"}, "mean bond length": {"bar": "missed, with an error in a change of 2.7% among films, against a bar of 2% and 22% for predicting no change", "least_change_taken_as_resolved": "4%"}, "mean coordination number": {"bar": "missed, with an error in a change of 13% (15% among films), against a bar of 10% and 69% for predicting no change", "least_change_taken_as_resolved": "17%"}}}, "atoms_in_the_cell": {"Al": 22, "Hf": 18, "N": 18, "O": 42}, "density_g_per_cm3": 6.752, "youngs_modulus_gpa": 179.573, "mean_coordination": 5.2, "mean_bond_length_angstrom": 1.993, "formation_energy_ev_per_atom": -2.826, "bulk_modulus_gpa": 145.554, "shear_modulus_gpa": 69.366, "failures": [], "structure_from_the_learned_potential": {"cubic_cell_side_angstrom": 10.538, "positions_angstrom": {"Al": [[0.223, 4.131, 8.621], [0.056, 9.527, 9.981], [3.98, 6.935, 6.893], [8.008, 0.391, 0.461], [7.176, 6.84, 8.446], [1.107, 0.551, 2.466], [5.045, 0.464, 0.434], [8.785, 2.419, 2.557], [6.754, 1.0, 8.281], [8.986, 1.712, 7.181], [4.112, 0.609, 6.538], [2.268, 9.01, 4.636], [5.879, 2.599, 1.922], [3.724, 0.973, 3.477], [1.019, 8.319, 2.092], [4.749, 3.814, 10.415], [9.62, 7.536, 3.786], [9.084, 0.038, 4.406], [4.61, 7.326, 4.053], [9.117, 9.38, 6.877], [3.635, 8.921, 1.726], [4.34, 4.218, 4.365]], "Hf": [[2.098, 9.182, 8.007], [6.267, 2.043, 4.897], [0.653, 1.828, 9.995], [2.37, 6.426, 10.286], [9.137, 4.228, 4.876], [8.239, 7.613, 0.959], [6.928, 5.249, 2.613], [6.528, 9.422, 3.117], [7.809, 3.786, 10.346], [3.445, 3.698, 7.921], [10.381, 7.058, 8.341], [5.064, 8.565, 8.969], [1.224, 1.664, 5.82], [6.818, 3.976, 7.188], [7.348, 7.357, 5.523], [10.326, 5.05, 1.059], [1.478, 3.497, 3.073], [1.324, 5.781, 5.79]], "N": [[1.95, 1.62, 3.925], [7.594, 2.032, 1.167], [7.466, 3.473, 3.552], [5.956, 4.281, 1.074], [10.475, 5.225, 7.187], [9.849, 3.48, 10.227], [4.749, 2.649, 3.421], [8.037, 2.785, 6.036], [8.273, 5.492, 0.959], [7.775, 9.51, 1.569], [3.428, 7.534, 8.641], [7.758, 7.119, 3.3], [8.832, 8.848, 5.083], [5.803, 7.239, 7.281], [2.71, 9.913, 2.957], [0.593, 5.723, 9.731], [3.219, 7.497, 5.21], [10.011, 3.805, 2.802]], "O": [[1.335, 1.952, 1.355], [8.078, 0.133, 7.515], [3.121, 5.341, 6.931], [7.385, 0.525, 4.139], [3.587, 4.912, 9.786], [5.211, 5.677, 3.82], [4.972, 8.105, 2.484], [7.565, 5.154, 8.699], [0.511, 3.474, 5.211], [2.494, 7.582, 1.451], [9.54, 0.488, 10.117], [9.35, 8.144, 9.971], [4.175, 9.513, 0.144], [10.21, 6.07, 4.594], [2.194, 10.18, 6.05], [0.573, 9.774, 1.25], [5.291, 3.483, 8.702], [10.462, 9.32, 7.97], [5.265, 0.308, 2.199], [5.837, 8.395, 4.815], [6.416, 0.204, 9.821], [7.644, 5.378, 5.841], [1.552, 0.151, 9.306], [6.657, 7.623, 9.947], [4.681, 0.476, 4.889], [1.27, 8.171, 9.641], [1.774, 4.885, 1.564], [9.819, 0.926, 3.057], [0.709, 8.472, 3.855], [5.711, 1.392, 6.953], [4.59, 2.133, 0.478], [2.626, 4.635, 4.369], [1.24, 7.518, 6.915], [10.502, 2.309, 7.804], [3.01, 2.037, 6.798], [1.839, 3.234, 9.006], [7.703, 2.474, 8.573], [9.928, 0.663, 5.857], [8.462, 7.652, 7.442], [4.111, 10.013, 7.881], [10.171, 7.198, 1.958], [5.203, 3.777, 5.908]]}}, "structure_relaxed_by_dft": {"cubic_cell_side_angstrom": 10.517, "positions_angstrom": {"Al": [[0.225, 4.116, 8.594], [0.054, 9.509, 9.957], [3.959, 6.912, 6.889], [7.997, 0.389, 0.451], [7.162, 6.83, 8.436], [1.106, 0.551, 2.469], [5.042, 0.456, 0.439], [8.766, 2.42, 2.543], [6.73, 1.001, 8.262], [8.964, 1.706, 7.183], [4.087, 0.606, 6.519], [2.247, 8.996, 4.632], [5.87, 2.606, 1.923], [3.727, 0.965, 3.462], [1.015, 8.317, 2.09], [4.732, 3.81, 10.402], [9.586, 7.534, 3.768], [9.069, 0.033, 4.387], [4.59, 7.307, 4.052], [9.112, 9.384, 6.849], [3.632, 8.903, 1.728], [4.332, 4.207, 4.367]], "Hf": [[2.096, 9.154, 7.996], [6.258, 2.026, 4.895], [0.664, 1.824, 9.98], [2.357, 6.406, 10.286], [9.146, 4.223, 4.868], [8.203, 7.602, 0.955], [6.907, 5.241, 2.623], [6.52, 9.384, 3.129], [7.785, 3.776, 10.314], [3.466, 3.692, 7.907], [10.351, 7.047, 8.32], [5.053, 8.546, 8.957], [1.219, 1.663, 5.819], [6.824, 3.986, 7.164], [7.32, 7.349, 5.539], [10.292, 5.043, 1.049], [1.494, 3.489, 3.053], [1.323, 5.775, 5.764]], "N": [[1.957, 1.612, 3.922], [7.565, 2.026, 1.159], [7.461, 3.46, 3.539], [5.938, 4.288, 1.082], [10.433, 5.209, 7.154], [9.821, 3.467, 10.201], [4.74, 2.648, 3.416], [8.034, 2.776, 6.017], [8.255, 5.468, 0.977], [7.772, 9.5, 1.576], [3.417, 7.515, 8.63], [7.722, 7.145, 3.279], [8.801, 8.831, 5.07], [5.789, 7.187, 7.268], [2.694, 9.888, 2.956], [0.598, 5.693, 9.697], [3.194, 7.482, 5.21], [10.008, 3.788, 2.791]], "O": [[1.354, 1.952, 1.358], [8.045, 0.127, 7.493], [3.1, 5.325, 6.925], [7.373, 0.523, 4.129], [3.58, 4.902, 9.746], [5.208, 5.665, 3.84], [4.963, 8.072, 2.483], [7.58, 5.156, 8.679], [0.541, 3.481, 5.199], [2.485, 7.572, 1.459], [9.521, 0.489, 10.079], [9.324, 8.124, 9.952], [4.172, 9.482, 0.141], [10.195, 6.068, 4.56], [2.194, 10.171, 6.043], [0.573, 9.768, 1.235], [5.315, 3.485, 8.699], [10.44, 9.297, 7.96], [5.229, 0.284, 2.204], [5.805, 8.381, 4.827], [6.403, 0.195, 9.798], [7.638, 5.368, 5.809], [1.556, 0.148, 9.28], [6.637, 7.598, 9.943], [4.68, 0.473, 4.879], [1.258, 8.144, 9.631], [1.782, 4.897, 1.553], [9.806, 0.923, 3.045], [0.679, 8.494, 3.85], [5.687, 1.398, 6.94], [4.591, 2.125, 0.471], [2.63, 4.637, 4.357], [1.236, 7.496, 6.908], [10.493, 2.297, 7.778], [3.003, 2.036, 6.783], [1.846, 3.222, 8.983], [7.7, 2.462, 8.546], [9.908, 0.64, 5.851], [8.432, 7.654, 7.432], [4.116, 9.98, 7.855], [10.15, 7.197, 1.947], [5.191, 3.783, 5.914]]}}, "run_times": ["melt and quench on the learned potential PET-MAD-S 1.6 (with VASP's single points, to correct its pressure), 5 runs (97 to 102 atoms): 5,913 to 11,270 s each on 4 vCPUs (AMD EPYC, Intel Xeon).", "r²SCAN+rVV10 relaxation in VASP, 6 runs (97 to 102 atoms): 201 to 772 s each on 16 vCPUs (AMD EPYC, Intel Xeon).", "r²SCAN response to a field in VASP, 4 runs (100 to 102 atoms): 997 to 2,195 s each on 16 vCPUs (AMD EPYC).", "r²SCAN+rVV10 force constants in VASP, 4 runs (100 to 102 atoms): 431 to 805 s each on 16 vCPUs (AMD EPYC, Intel Xeon).", "r²SCAN+rVV10 elastic constants in VASP, 6 runs (97 to 102 atoms): 708 to 1,314 s each on 16 vCPUs (AMD EPYC, Intel Xeon).", "HSE06 levels in VASP, 4 runs (100 to 102 atoms): 158 to 225 s each on 16 vCPUs (AMD EPYC).", "r²SCAN optical spectrum in VASP, 4 runs (100 to 102 atoms): 356 to 676 s each on 16 vCPUs (AMD EPYC, Intel Xeon).", "melt and quench on the learned potential PET-MAD-S 1.6 (100 atoms): 3,540 s on 4 vCPUs (Intel Xeon)."]}